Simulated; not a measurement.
{"series": "Li on Sr's site in different crystals", "what_changes": "the host, in order of its band gap", "about": "These values are gathered from the members' own records, and the series may have further members that aren't given here. A pair of members is compared in the methods that have both. The methods disagree on it if two put it in opposite orders, each by more than any stated margin, and it's otherwise too close to tell if one is within that margin. Signs are counted likewise. A percentage is null where the mean size is within the margin. Agreement between methods doesn't show that they're right.", "quantities": [{"quantity": "the donor level, at which it stops being positive, in eV below the conduction-band bottom", "methods_and_checks": ["Each member is one guest atom in a supercell at one k-point, corrected for the cell's size, and usually by a larger cell in r²SCAN, which in narrow gaps has four. With VASP its structures were searched for in PBEsol and relaxed in r²SCAN, with rVV10 where that is named. The hybrids HSE06 and DD-RSH-CAM, in our DFT code, start mainly from those and from each other's, and r²SCAN's levels are set against HSE06's band edges, so the three aren't independent. Spin–orbit coupling is left out. Where an element has several sites, members may be on different ones. A value that isn't settled is left out, and the members' own records have further doubts. On 104 measured levels r²SCAN was 14% of the gap off on average, which passed our mark. It missed on 3d metals on a site and in Ge. On 105 measured levels HSE06 was 13% of the gap off on average, which passed our mark. It missed on 3d metals on a site, on interstitials and in Ge. On 98 measured levels DD-RSH-CAM was 16% of the gap off on average, which passed our mark. It missed on 3d metals on a site, on interstitials, in Ge, on single acceptors, on interstitial hydrogen and on 3d metals. The tests of the method as it's run here weren't blind: the calculation, and our rules for which values count, were refined after results on those cases had been seen, though nothing was fitted to them. In earlier blind tests against measurement, all three passed our mark on hydrogen and missed it on single donors, and r²SCAN passed it on 3d metals and missed it on single acceptors. A level in the gap is never negative, so the tally of signs says nothing here."], "members": [{"member": "SrTiO3 (Pm-3m)", "note": "It is (+1/−1) in each method. The host is probably unstable at 0 K.", "r²SCAN": 2.71, "HSE06": 2.59, "DD-RSH-CAM": 3.04}, {"member": "SrBi2Ta2O9 (Cmc2_1)", "note": "It is (+1/−1) in HSE06 and DD-RSH-CAM. It rests on an O–O bond that is hardly bound to the guest, if at all, in HSE06. It isn't settled in r²SCAN. It was also given starting structures that our other runs suggested, which other members may have lacked.", "HSE06": 3.11, "DD-RSH-CAM": 3.32}], "agreement": {"margin": 0.05, "all methods": {"on_each_member's_sign": {"agree": 2, "disagree": 0}, "on_each_pair's_order": {"agree": 1, "disagree": 0}}, "DD-RSH-CAM against HSE06": {"on_each_member's_sign": {"agree": 2, "disagree": 0}, "on_each_pair's_order": {"agree": 1, "disagree": 0}, "mean_difference": 0.33, "mean_absolute_difference_as_percent_of_the_mean_size": 11.6, "mean_absolute_difference_in_changes_between_members_as_percent_of_their_mean_size": 46.2}}}, {"quantity": "the acceptor level, at which it turns negative, in eV above the valence-band top", "methods_and_checks": ["Each member is one guest atom in a supercell at one k-point, corrected for the cell's size, and usually by a larger cell in r²SCAN, which in narrow gaps has four. With VASP its structures were searched for in PBEsol and relaxed in r²SCAN, with rVV10 where that is named. The hybrids HSE06 and DD-RSH-CAM, in our DFT code, start mainly from those and from each other's, and r²SCAN's levels are set against HSE06's band edges, so the three aren't independent. Spin–orbit coupling is left out. Where an element has several sites, members may be on different ones. A value that isn't settled is left out, and the members' own records have further doubts. On 104 measured levels r²SCAN was 14% of the gap off on average, which passed our mark. It missed on 3d metals on a site and in Ge. On 105 measured levels HSE06 was 13% of the gap off on average, which passed our mark. It missed on 3d metals on a site, on interstitials and in Ge. On 98 measured levels DD-RSH-CAM was 16% of the gap off on average, which passed our mark. It missed on 3d metals on a site, on interstitials, in Ge, on single acceptors, on interstitial hydrogen and on 3d metals. The tests of the method as it's run here weren't blind: the calculation, and our rules for which values count, were refined after results on those cases had been seen, though nothing was fitted to them. In earlier blind tests against measurement, all three passed our mark on hydrogen and missed it on single donors, and r²SCAN passed it on 3d metals and missed it on single acceptors. A level in the gap is never negative, so the tally of signs says nothing here."], "members": [{"member": "SrTiO3 (Pm-3m)", "note": "It is (+1/−1) in each method. The host is probably unstable at 0 K.", "r²SCAN": 0.62, "HSE06": 0.74, "DD-RSH-CAM": 1.23}, {"member": "SrBi2Ta2O9 (Cmc2_1)", "note": "It is (+1/−1) in HSE06 and DD-RSH-CAM. It rests on a trapped carrier's orbital in r²SCAN. It rests on an O–O bond that is hardly bound to the guest, if at all, in HSE06. It was also given starting structures that our other runs suggested, which other members may have lacked.", "r²SCAN": 0.84, "HSE06": 0.65, "DD-RSH-CAM": 1.12}], "agreement": {"margin": 0.05, "all methods": {"on_each_member's_sign": {"agree": 2, "disagree": 0}, "on_each_pair's_order": {"agree": 0, "disagree": 1}}, "HSE06 against r²SCAN": {"on_each_member's_sign": {"agree": 2, "disagree": 0}, "on_each_pair's_order": {"agree": 0, "disagree": 1}, "mean_difference": -0.035, "mean_absolute_difference_as_percent_of_the_mean_size": 21.2, "mean_absolute_difference_in_changes_between_members_as_percent_of_their_mean_size": 140.9}, "DD-RSH-CAM against r²SCAN": {"on_each_member's_sign": {"agree": 2, "disagree": 0}, "on_each_pair's_order": {"agree": 0, "disagree": 1}, "mean_difference": 0.445, "mean_absolute_difference_as_percent_of_the_mean_size": 61.0, "mean_absolute_difference_in_changes_between_members_as_percent_of_their_mean_size": 150.0}}}, {"quantity": "formation energy from the elements at 0 K, with the Fermi level in mid-gap, in eV", "methods_and_checks": ["The guest comes from its element at 0 K, and any atom that it replaces returns to its own, so no compound limits their chemical potentials. The Fermi level is in the middle of HSE06's gap, and each method has its own lowest charge there. The elements have r²SCAN's structures and magnetic orders in each method, but for weak moments and moves worth under 0.05 eV, and any change that r²SCAN found in a larger supercell is added in each. Unless it's noted otherwise, the r²SCAN and rev-vdW-DF2 values are VASP's, shifted by our DFT code's difference from it on single points in r²SCAN. The HSE06 value comes from the same code and supercells as its levels, with no dispersion forces. The rev-vdW-DF2 value comes from single points in VASP on r²SCAN's structures and spins, at each charge within 0.5 eV of the lowest in r²SCAN. HSE06's and rev-vdW-DF2's formation energies haven't been checked against measurements."], "members": [{"member": "SrTiO3 (Pm-3m)", "note": "The host is probably unstable at 0 K.", "r²SCAN": 4.16, "HSE06": 3.84, "rev-vdW-DF2": 4.0}, {"member": "SrBi2Ta2O9 (Cmc2_1)", "note": "It was also given starting structures that our other runs suggested, which other members may have lacked.", "r²SCAN": 3.97, "HSE06": 3.7, "rev-vdW-DF2": 3.82}], "agreement": {"margin": 0.1, "all methods": {"on_each_member's_sign": {"agree": 2, "disagree": 0}, "on_each_pair's_order": {"agree": 1, "disagree": 0}}, "HSE06 against r²SCAN": {"on_each_member's_sign": {"agree": 2, "disagree": 0}, "on_each_pair's_order": {"agree": 1, "disagree": 0}, "mean_difference": -0.295, "mean_absolute_difference_as_percent_of_the_mean_size": 7.3, "mean_absolute_difference_in_changes_between_members_as_percent_of_their_mean_size": 26.3}, "rev-vdW-DF2 against r²SCAN": {"on_each_member's_sign": {"agree": 2, "disagree": 0}, "on_each_pair's_order": {"agree": 1, "disagree": 0}, "mean_difference": -0.155, "mean_absolute_difference_as_percent_of_the_mean_size": 3.8, "mean_absolute_difference_in_changes_between_members_as_percent_of_their_mean_size": 5.3}}}]}